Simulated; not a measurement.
{"formula": "BaSiO3", "space_group": "P2_12_12_1", "property": "point defect", "of": {"defect": "O vacancy", "site": ["O", "4a", 0.2408, 0.0762, 0.904]}, "method": {"name": "HSE06 supercell at one k-point, with the atoms relaxed from where r²SCAN left them after a search in PBEsol, and corrected for its size, with r²SCAN's changes of energy in a larger supercell of 160 atoms", "program": "VASP 6.6.1, with our DFT code for the band gap and the permittivities, and pydefect 0.10.1 for the correction", "known_error": "Seven anion vacancies' levels were 0.5 eV from measured ones on average; those tests had no larger supercell and no relaxation in the hybrid."}, "notes": ["Only the nearest neighbours are listed, so longer bonds may be left out. An element's sites are numbered in the order in which the structure lists them.", "The remaining notes are on the crystal's structure and ground state.", "A real form can lie above another if it is made at high pressure or temperature. DFT can also misrank two forms, as r²SCAN puts rutile above anatase, and hcp Co above bcc.", "The gap in r²SCAN is typically 20 to 30% too narrow, by our tests."], "caution": "Some of these results are doubtful; see the notes after them.", "structure": {"cell": {"a": 4.589, "b": 5.618, "c": 12.475}, "sites": [["Ba", "4a", 0.229, 0.1867, 0.1426], ["Si", "4a", 0.1759, 0.8004, 0.9266], ["O", "4a", 0.1771, 0.2794, 0.5434], ["O", "4a", 0.2408, 0.0762, 0.904], ["O", "4a", 0.2436, 0.6141, 0.8329]], "relaxed_in": "r²SCAN", "starting_structure": "a calculated one from the Materials Project"}, "values": {"host_band_gap_eV": 6.39, "stable_charges": [2, 0, -1], "further_charges_may_be_stable": true, "transition_levels": [{"charges": "+2/0", "above_valence_band_eV": 3.71, "below_conduction_band_eV": 2.67}, {"charges": "0/-1", "above_valence_band_eV": 6.17, "below_conduction_band_eV": 0.21}], "capture_of_a_carrier": {"charge_before": -1, "captures": "hole", "zero_phonon_line_eV": 6.17, "relaxation_energy_eV": 0.97, "mean_phonon_energy_meV": 55, "huang_rhys_factor": null, "classical_barrier_to_nonradiative_capture_eV": 6.95, "emission_peak_if_radiative_eV": 5.2, "emission_width_at_300_K_eV": 0.61}}, "ground_state": {"method": "r²SCAN", "program": "our DFT code", "energy_above_hull_meV_per_atom": 15, "magnetic_order": "none"}, "notes_on_the_results": {"notes": ["Charges from +2 to −2 were calculated, in a supercell of 80 atoms whose images lie 10.8 Å apart. There, at one mean-value k-point, away from Γ, VASP relaxed 23 defect structures with PBEsol, and then, with r²SCAN, the best at each charge that the defect held. A relaxation stops, often at its first step in the second functional, once it is predicted to gain under 4 meV more in the first or 8 meV in the second, and that gain is counted. One that runs out of steps may have up to 50 meV left. The size correction (after Kumagai and Oba) uses a static permittivity of 10.3 to 16.2 by axis. Each of three sites of O had its own search through the charges. The numbers here are for the site O2, on which the defect costs least in r²SCAN, to within 0.1 eV, in mid-gap.", "VASP then relaxed the perfect cell and five of the defect's structures in HSE06, on the same lattice. The perfect cell's atoms moved by up to 0.02 Å, which gained 0.02 eV, and the defect's structures were given the same moves beforehand. The valence-band top is the perfect cell's highest level, moved by r²SCAN's step from its k-point to the true top. The gap of 6.39 eV is HSE06's by our DFT code on r²SCAN's structure, plus the 0.01 eV by which relaxing widened it at the cell's k-point.", "With r²SCAN, VASP also relaxed the states that are stable or nearly so in a larger supercell, of 160 atoms whose images lie 14.5 Å apart, and corrected them likewise. That changed their energies by −0.24 eV at +2, −0.05 eV at +1, 0.00 eV at 0 and +0.01 eV at −1. HSE06 wasn't run in that cell, and its energies at those charges are given the same changes. A still larger cell might move a level by up to as much again, either way.", "As the Fermi level rises through the gap, the defect's charge goes from +2 to 0, then −1. (+2/0) lies 3.71 eV above the valence-band top and 2.67 eV below the conduction-band bottom. It takes more than one electron at once (negative U), and there the charge +1 lies 0.58 eV higher. (0/−1) lies 6.17 eV above the valence-band top and 0.21 eV below the conduction-band bottom.", "Counting from the valence-band top, the study from r²SCAN's energies, in HSE06's gap of 6.38 eV on r²SCAN's structure, has (+2/0) at 3.60 eV; (0/−1) at 6.09 eV.", "At a charge of +2, one O atom nearby moves 1.2 Å towards the site, and then has 2 Si at 1.70 Å, while 3 other O atoms move 0.6 to 0.8 Å. At a charge of 0, its nearest Si (at first 1.60 Å away) moves about 0.15 Å inwards. At a charge of −1, with one unpaired electron and 81% of the atoms' spin on four Ba, its nearest Si (at first 1.60 Å away) moves about 0.25 Å inwards.", "The defect's own relaxation in HSE06 gained 0.03 eV at +2, 0.02 eV at +1, 0.02 eV at 0, 0.03 eV at −1 and 0.03 eV at −2.", "At a charge of −1 the defect can capture a hole from the valence-band top, which frees 6.17 eV. The atoms then move, by 7.2 amu^½ Å in mass-weighted distance, and give 0.97 eV to phonons, so the emission peaks at 5.20 eV. Of that relaxation, 0.47 eV is the correction for the cell's size, mostly for the ions' polarisation beyond it. The motion and its forces are only those within the cell. By the forces that set off that motion, the phonons' mean energy is 55 meV, and so the Huang–Rhys factor is 18. That makes the band 0.54 eV wide at half its height in the cold, and 0.61 eV at 300 K. The two states' parabolas cross 6.9 eV up, which is the classical barrier to capture without light. Any error in HSE06's gap passes into these energies. Stiff modes rule the phonons' mean energy, and far softer ones the atoms' motion, so that Huang–Rhys factor can't be trusted. In our one test, HSE06 put the emission of C in GaN 0.6 eV too low.", "The levels on the other sites are only for information, and are from r²SCAN's energies in the first supercell, counted from HSE06's valence-band top. On O3 it costs 0.58 eV more in mid-gap, and has (+2/0) at 3.16 eV. On O1 it costs 0.44 eV more in mid-gap, and has (+2/0) at 2.34 eV. Another site is within 0.1 eV of the cheapest somewhere in the gap, and its donor, acceptor and deepest levels may differ from the reported site's by over 0.25 eV, so the real crystal may have both sites' levels.", "HSE06 often makes so wide a gap too narrow, by a few tenths of an eV or, in the widest, by over 2 eV, so levels may lie further from one edge or both than is given, and one just inside the true gap may be missed.", "The remaining notes are on the crystal's structure and ground state.", "The crystal lies 15 meV per atom above another structure of this formula, one from the Materials Project in space group C2/c."]}, "run_times": {"this_property": ["Our DFT code, r²SCAN single point (20 atoms, 32 k-points): 8 s on 4 vCPUs (AMD EPYC 9R45).", "Our DFT code, HSE06 single point with band energies (20 atoms, 18 k-points, bands at 7 k-points): 71 s on 16 vCPUs (AMD EPYC 9R45).", "Our DFT code, r²SCAN single point with band energies (20 atoms, 64 k-points, bands at 4 k-points): 16 s on 4 vCPUs (Intel Xeon 6975P-C).", "Our DFT code, r²SCAN DFPT Γ-point phonons, permittivity and Born charges with their ground state (20 atoms, 32 k-points, further k-points of its own for the field's response): 47 s on 16 vCPUs (AMD EPYC).", "pydefect, finite-size charge corrections, 32 runs: 2 to 6 s each on 4 vCPUs, summing to 2.0 min.", "Its runs, timed or not, include those on the perfect crystal, and the semilocal search for the defect's structures."]}}